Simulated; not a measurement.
{"formula": "Li4Be3(PO4)3Cl", "space_group": "P-43n", "property": "Seebeck coefficient against doping and temperature", "of": {"carriers": "holes"}, "method": {"name": "Boltzmann equation at a constant relaxation time, on r²SCAN's bands with spin–orbit coupling", "program": "The DFT code and BoltzTraP2 26.3.1", "known_error": "In our only tests with gaps over 1 eV in r²SCAN, on three oxides and TiCoSb, whose gaps reach 2.2 eV, it fell short of all 14 measured coefficients, typically by a third. Our checks add no k-points between the lines that a note describes, so a value can occasionally be off by several times what they show, above all where many bands cross near an edge, as in a supercell."}, "notes": ["Each mass is that of one parabolic band with as many holes and the same conductivity or Seebeck coefficient.", "While one sign of carrier conducts, the coefficient depends on how the relaxation time changes with energy, and not on its length. The second set of values has scattering in proportion to the density of states, which in doped crystals missed measurements by more, nearly always falling short, and sometimes had the wrong sign.", "Doping only moves the Fermi level in the static crystal's bands, which is crude at 10²¹ per cm³. Phonon drag and polarons are left out, and whether the crystal can be so doped or so heated isn't calculated.", "The remaining notes are on the crystal's structure and ground state.", "The gap in r²SCAN is typically 20 to 30% too narrow, by our tests."], "caution": "Some of these results are doubtful; see the notes after them.", "structure": {"cell": {"a": 8.013}, "sites": [["Li", "8e", 0.1745, 0.1745, 0.1745], ["Be", "6c", 0.25, 0.5, 0], ["P", "6d", 0.25, 0, 0.5], ["O", "24i", 0.085, 0.3649, 0.6434], ["Cl", "2a", 0, 0, 0]], "relaxed_in": "r²SCAN", "starting_structure": "a measured one from the Crystallography Open Database"}, "values": {"net_doping_per_cm3": [1e+18, 1e+19, 1e+20, 1e+21], "seebeck_coefficient_microvolt_per_K": {"300 K": [838, 640, 442, 246], "600 K": [882, 683, 485, 285], "900 K": [896, 698, 499, 299]}, "seebeck_coefficient_with_scattering_by_density_of_states_microvolt_per_K": {"300 K": [813, 614, 418, 235], "600 K": [894, 696, 497, 300], "900 K": [908, 710, 511, 312]}, "conductivity_over_relaxation_time_1e18_per_ohm_m_s": {"300 K": [0.0021, 0.021, 0.21, 2.0], "600 K": [0.0016, 0.016, 0.16, 1.6], "900 K": [0.0013, 0.013, 0.13, 1.3]}, "fermi_level_below_the_valence_band_top_eV": {"300 K": [-0.19, -0.14, -0.08, -0.01], "600 K": [-0.44, -0.32, -0.2, -0.08], "900 K": [-0.69, -0.52, -0.34, -0.15]}, "conductivity_mass_in_electron_masses": {"300 K": [13, 13, 13, 14], "600 K": [18, 18, 18, 18], "900 K": [22, 22, 22, 22]}, "seebeck_mass_in_electron_masses": {"300 K": [14, 14, 14, 14], "600 K": [10, 10, 10, 9.8], "900 K": [7.5, 7.5, 7.5, 7.3]}, "highest_power_factor_over_relaxation_time_1e10_W_per_m_K2_s": {"300 K": 12, "600 K": 13, "900 K": 11}, "doping_at_that_power_factor_per_cm3": {"300 K": 1e+21, "600 K": 1e+21, "900 K": 1e+21}, "seebeck_coefficient_at_that_power_factor_microvolt_per_K": {"300 K": 246, "600 K": 285, "900 K": 299}, "gap_of_these_bands_eV": 7.07}, "ground_state": {"method": "r²SCAN", "program": "dft", "energy_above_hull_meV_per_atom": 0, "magnetic_order": "none"}, "notes_on_the_results": {"notes": ["The holes are so heavy that they may hop rather than move in bands, which the calculation assumes.", "The bands have a gap of 7.07 eV, against a gap of 7.08 eV without spin–orbit coupling.", "Within 0.3 eV of their top, the valence bands have maxima at Γ (one valley, shared by 3 bands), at M (3 valleys, 0.02 eV lower), at Γ (one valley, shared by 2 bands, 0.05 eV lower), at Γ (one valley, 0.08 eV lower) and further off at other points. Valleys with a barrier of under 15 meV between them count as one. Where two bands cross, the interpolation can make the crossing look like a valley.", "The sums count the calculated bands' states within 1.2 eV of the band edges, with BoltzTraP2's limit on the Fermi function's argument (fd._FD_XMAX) set to 60. For the second set, our script finds the mean squared velocity at each energy in bins of 0.005 meV, on up to eight randomly shifted k-meshes.", "BoltzTraP2 interpolated the bands from 98 k-points that symmetry leaves distinct, and misses further points near the edges by about 1 meV. The crystal's lattice planes lie up to 8.0 Å apart, so each k-point near a band edge was put on a line of 20 across the zone, at right angles to those planes. As a check, the sums were repeated with lines of half as many, with other random shifts. That changes the given tables of Seebeck coefficients and conductivities by 2% or less, with a coefficient's size taken as at least 86 μV/K and at most 500.", "The highest power factor is sought among the dopings of 10¹⁷ to 10²¹ per cm³ that give the coefficient the carriers' own sign, and leave the Fermi level within 0.5 eV of the gap. At 300, 600 and 900 K it is still rising at one of those limits."]}, "run_times": {"this_property": ["r²SCAN+SOC single point with band energies, 2 runs (46 atoms, 3×3×3 k-mesh): 30 s (bands at 10 k-points) and 1.7 min (bands at 36 k-points) on 16 vCPUs (Intel Xeon).", "r²SCAN+SOC single point with band energies (46 atoms, 3×3×3 k-mesh, bands at 86 k-points): 11 min on 16 vCPUs (Intel Xeon).", "BoltzTraP2, band interpolation and Boltzmann transport, 2 runs (46 atoms, 52 bands): 26 s (98 irreducible k-points) and 26 s (43 irreducible k-points) on 4 vCPUs (AMD EPYC).", "BoltzTraP2, band interpolation and search for valleys (46 atoms, 52 bands, 18 irreducible k-points): 3 s on 4 vCPUs (AMD EPYC).", "Together these used 3.5 vCPU-hours."]}}